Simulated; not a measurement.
{"formula": "VO(S2O7)(SO4)", "space_group": "P-1", "property": "surface energy and band edges", "of": {"face": "(0 1 0)", "termination": "O, with 4 O at 1.02 Å beneath it as cut"}, "method": {"name": "r²SCAN+rVV10 on a slab, with HSE06 for the band edges that are marked so", "program": "dft", "known_error": "Magnets with a gap are untested, and on ten faces of other crystals ionisation energies were on average 0.8 eV too low in r²SCAN and 0.4 eV off in HSE06, and up to 1.7 and 1.1 too low."}, "notes": ["The slab was started in the crystal's magnetic order, and no other was tried at the face.", "Layers, chains or molecules can stay where the learned potential left them, with forces under the limit, so the outer atoms' moves are unsure.", "The cut breaks 4.2 V–O (2.33 Å) bonds per nm², for the two new faces together.", "The slab's atoms weren't shaken in DFT, so any distortion that orders the orbitals at the face may have been missed. In our tests with a U on six faces whose ions have a choice of orbitals, shaking lowered two surface energies, by 12 and 23%.", "The slab is bare and stoichiometric. A learned potential (PET-OMat) chose its cut and starting positions, from which r²SCAN+rVV10 relaxed it, with its middle held. A reconstruction may have been missed.", "The remaining notes are on the crystal's structure and ground state.", "By the formula's charges, its anions' p bands have holes, which r²SCAN+rVV10 tends to spread too far. A real crystal would probably trap those, on single anions or between two, and so have a wider gap.", "r²SCAN+rVV10 can choose the wrong magnetic order, or give one to a crystal that really has none."], "caution": "The crystal's structure or ground state is in some doubt; see the notes after the results.", "structure": {"cell": {"a": 5.075, "b": 8.559, "c": 9.418, "alpha": 83.07, "beta": 82.68, "gamma": 87.74}, "sites": [["V", "2i", 0.2384, 0.2739, 0.194], ["S", "2i", 0.1492, 0.2106, 0.7387], ["S", "2i", 0.2258, 0.6936, 0.0361], ["S", "2i", 0.305, 0.7132, 0.6111], ["O", "2i", 0.1091, 0.2058, 0.5924], ["O", "2i", -0.017, 0.244, 0.051], ["O", "2i", 0.0465, 0.6439, 0.6956], ["O", "2i", 0.1687, 0.7737, 0.1797], ["O", "2i", 0.2308, 0.5258, 0.0691], ["O", "2i", 0.2345, 0.1002, 0.2612], ["O", "2i", 0.2779, 0.3447, 0.7747], ["O", "2i", 0.2962, 0.8817, 0.5995], ["O", "2i", 0.2525, 0.0645, 0.8092], ["O", "2i", 0.362, 0.6386, 0.483], ["O", "2i", 0.4839, 0.7595, 0.9755], ["O", "2i", 0.4948, 0.3526, 0.2824]], "relaxed_in": "r²SCAN+rVV10", "starting_structure": "a calculated one from the Alexandria database", "slab": {"atoms": 96, "thickness_A": 25.5, "surface_cell": {"a": 5.08, "b": 9.42, "gamma": 97.3}}}, "values": {"surface_energy_J_per_m2": 0.22, "ionisation_energy_eV": 8.86, "electron_affinity_eV": 8.63, "ionisation_energy_hse06_eV": 9.47, "electron_affinity_hse06_eV": 8.66, "gap_at_face_eV": 0.23, "tensile_surface_stress_averaged_over_directions_N_per_m": 0.4, "outer_atoms_move_out_from_slab_middle_A": {"O": -0.17}}, "ground_state": {"method": "r²SCAN+rVV10", "program": "dft", "energy_above_hull_meV_per_atom": 50, "magnetic_order": "ferromagnetic", "kind_of_order_is_decided_in_this_method": false}, "notes_on_the_results": {"notes": ["Another cut of this face gives 0.12 J/m².", "The remaining notes are on the crystal's structure and ground state.", "The crystal's relaxation moved far from the starting structure.", "The magnetic order is undecided, since the lowest states are too close to rank with confidence.", "The gap depends on the order: in r²SCAN+rVV10 and on the same k-points, another state, with opposed spins and no net moment, has a gap that is 0.06 eV wider."]}, "run_times": {"this_property": ["The learned potential PET-OMat, first guess at the structure, which DFT may not use (32 atoms): 21 s on 4 vCPUs (AMD EPYC).", "The learned potential PET-OMat, screening and relaxations of candidate slabs, 4 runs: from 2.0 min (at most 96 atoms, 1 face) to 14 min (at most 96 atoms, 12 faces) on 16 vCPUs (AMD EPYC), summing to 29 min.", "r²SCAN+rVV10 relaxation in a fixed cell, 9 runs (spin-polarised, cell with vacuum): from 88 s (64 atoms, 15 k-points, 9 steps) to 8.5 min (96 atoms, 24 k-points, 16 steps) on 16 vCPUs, summing to 37 min.", "r²SCAN+rVV10 single point, 15 runs (spin-polarised): from 19 s (32 atoms, 72 k-points) to 4.5 min (32 atoms, 605 k-points) on 16 vCPUs, summing to 21 min.", "r²SCAN+rVV10 single point with band energies, 6 runs (spin-polarised): from 7 s (32 atoms, 20 k-points, bands at 1 k-point) to 10 min (96 atoms, 24 k-points, bands at 29 k-points, cell with vacuum) on 16 vCPUs, summing to 21 min.", "HSE06 single point with band energies, 2 runs (32 atoms, 20 k-points, spin-polarised): 52 s (bands at 4 k-points) and 71 s (bands at 14 k-points) on 16 vCPUs (AMD EPYC).", "PBEsol+U single point (32 atoms, 8 k-points, spin-polarised): 13 s on 4 vCPUs (AMD EPYC).", "HSE06 single point, 5 runs (spin-polarised): from 43 s (32 atoms, 20 k-points) to 8.0 min (64 atoms, 8 k-points, cell with vacuum) on 16 vCPUs (AMD EPYC), summing to 21 min.", "Together these used 35 vCPU-hours.", "These runs were for 4 cuts of its faces together."]}}